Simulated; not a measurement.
{"formula": "Mg3Si4O10(OH)2", "space_group": "P-1", "property": "large polarons", "method": {"name": "r²SCAN+rVV10, by Fröhlich's model and Feynman's solution of it, from the band masses, the Born charges and the vibrations at Γ, with the response to a field in r²SCAN", "program": "dft", "known_error": "In our tests on six simple semiconductors and halides, the electrons' coupling lay within 20% of the value that follows from measurements in five (listed by Devreese, arXiv:cond-mat/0004497) and was half of it in CuCl (whose measured phonon we took from memory), and holes, edges of d or f bands and compounds of Pb, Bi or Po weren't tested."}, "notes": ["Masses are in electron masses, at the polar phonons' energy from each band edge, and α is the Fröhlich coupling. The model leaves out short-range forces, which can trap a carrier whatever its α.", "Here k is in the reciprocal vectors of the cell that is given.", "The remaining notes are on the crystal's structure and ground state.", "The gap in r²SCAN+rVV10 is typically 20 to 30% too narrow, by our tests."], "structure": {"cell": {"a": 5.274, "b": 5.273, "c": 9.343, "alpha": 84.03, "beta": 79.78, "gamma": 60.15}, "sites": [["Mg", "1a", 0, 0, 0], ["Mg", "2i", 0.3334, 0.3334, 0.9998], ["H", "2i", 0.0649, 0.3403, 0.7808], ["Si", "2i", 0.2464, 0.9888, 0.2952], ["Si", "2i", 0.4206, 0.6781, 0.7048], ["O", "2i", 0.0335, 0.3379, 0.8854], ["O", "2i", 0.1044, 0.8795, 0.6466], ["O", "2i", 0.2987, 0.9958, 0.1188], ["O", "2i", 0.3689, 0.6717, 0.8812], ["O", "2i", 0.3633, 0.1849, 0.3555], ["O", "2i", 0.4282, 0.6532, 0.3535]], "relaxed_in": "r²SCAN+rVV10", "starting_structure": "a measured one from the Crystallography Open Database"}, "values": {"electron_frohlich_coupling": 1.81, "electron_polaron_binding_meV": 176, "electron_polaron_mass_m_e": 0.7, "hole_frohlich_coupling": null, "hole_polaron_binding_meV": null, "hole_polaron_mass_m_e": null, "mean_longitudinal_polar_phonon_meV": 95}, "ground_state": {"method": "r²SCAN+rVV10", "program": "dft", "energy_above_hull_meV_per_atom": 0, "magnetic_order": "none"}, "notes_on_the_results": {"notes": ["ε∞ is 2.50 and ε₀ is 5.29, and 1/ε∞ − 1/ε₀, as a mean over directions, is 0.210. The longitudinal polar modes that screen most lie between 69 and 143 meV.", "Electrons, at Γ: the conductivity mass is 0.49, and α uses ⟨√m⟩² = 0.50. Summed over the polar modes, α is 1.81, and with a mean phonon of 95 meV the length √(ħ/2mω) is 9.0 Å. The polaron is bound by 176 meV, and its mass is 0.70.", "Holes, at Γ: the conductivity mass is 6.3, and α uses ⟨√m⟩² = 8.2, over 2 bands. Summed over the polar modes, α is 7.29, and with a mean phonon of 94 meV the length √(ħ/2mω) is 2.2 Å. The polaron is bound by 801 meV, and its mass is 730. With the band's anisotropy, the coupling is taken to add to the polaron's mass as α = 10.06 would in a round band. The bands' mixing, which is left out, would make the polaron heavier. By direction and band, the masses run from about 0.80 to 67 or more, so one mass stands for them only roughly. The polaron's binding and mass are unsure, since so strongly coupled a carrier may well trap itself and hop, which a large polaron's model doesn't describe. None of these numbers for the holes counts as a value, since in r²SCAN+rVV10 another valley at a point near k = (0, 0, 0.46), or a flat stretch of the band, lies within 0.05 eV of their edge, and the model leaves that out."]}, "run_times": {"this_property": ["r²SCAN+rVV10 finite-difference Γ-point phonons with their ground state (21 atoms, 60 k-points): 5.3 min on 16 vCPUs (Intel Xeon).", "r²SCAN DFPT permittivity and Born charges with their ground state (21 atoms, 60 k-points, further k-points of its own for the field's response): 15 s on 16 vCPUs (AMD EPYC).", "r²SCAN+rVV10 single point with band energies, 3 runs (21 atoms, 60 k-points): from 7 s (bands at 7 k-points) to 16 s (bands at 189 k-points) on 16 vCPUs (Intel Xeon), summing to 30 s.", "Together these used 96 vCPU-minutes."]}}